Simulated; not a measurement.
{"formula": "CaRhPt2B", "space_group": "P4/mmm", "property": "orbital make-up of the electronic states", "method": {"name": "r²SCAN, with Löwdin's projections of the states", "program": "our DFT code", "known_error": "In our tests on 61 crystals, our DFT code and VASP agreed within 0.05 eV on a centre and 1 point on a share nine times in ten, but another choice of orbitals often changes a share by 10 to 60% of itself, and typically moves a centre by 0.1 eV, or by 0.3 for an early metal's d and 0.7 for a metal's p."}, "notes": ["Our DFT code projects the states on free atoms' orbitals, made orthogonal by Löwdin's method, and our own script averages over energy, so counts and shares are approximate.", "A shell's centre is the mean energy of the middle 80% of its filled states, over all its element's atoms, and its marks are the means around their 10% and 90% points. Its count includes its share of the bonds, so a formally empty shell has one too.", "Energies are from the Fermi level, and states are counted down to −12 eV, or −17 for B 2p. A shell may have gaps between its marks, so its centre is a mean and needn't be a level. Weight in a distant band can pull a mark far out, and the centre too.", "Densities of states are of both spins, and are converged to about 5%, except beside narrow peaks and in dips. Those at the Fermi level are averaged over about 0.1 eV, so beside a steep edge they take in its tail.", "The rest of the states lies in shells that aren't named, such as most elements' outer s, or in no orbital, as between the atoms. Most metals' empty p shells aren't projected on, so their neighbours' counts and shares take in part of that weight.", "The empty d shell of Ca is projected on for the shares, and not for the counts.", "The d shell of Ca is wide enough to take in part of the neighbours' states, so its weight at the Fermi level can be too high.", "These states are calculated without spin–orbit coupling, which would split Pt 5d."], "structure": {"cell": {"a": 4.244, "c": 4.199}, "sites": [["Ca", "1a", 0, 0, 0], ["Rh", "1c", 0.5, 0.5, 0], ["Pt", "2e", 0, 0.5, 0.5], ["B", "1d", 0.5, 0.5, 0.5]], "relaxed_in": "r²SCAN", "starting_structure": "a calculated one from the Alexandria database"}, "values": {"filled_shells": {"Rh 4d": {"electrons_per_atom": 8.5, "centre_eV": -2.44, "lower_mark_eV": -5.2, "upper_mark_eV": -1.1}, "Pt 5d": {"electrons_per_atom": 9.1, "centre_eV": -3.72, "lower_mark_eV": -6.0, "upper_mark_eV": -1.6}, "B 2p": {"electrons_per_atom": 2.6, "centre_eV": -5.28, "lower_mark_eV": -7.5, "upper_mark_eV": -1.8}}, "states_at_the_fermi_level_per_eV_per_atom": 0.095, "mean_states_per_eV_per_atom_in_ranges_from_the_fermi_level": {"−1.5 to 0 eV": 0.57, "−0.3 to 0 eV": 0.053, "0 to 0.3 eV": 0.21, "0 to 1.5 eV": 0.39}, "shares_at_the_fermi_level_percent": {"Pt 5d": 43, "Rh 4d": 14, "B 2p": 13, "Ca 3d": 3, "the rest": 26}, "states_at_the_fermi_level_per_eV_per_atom_of_its_element": {"Ca 3d": 0.015, "Rh 4d": 0.068, "Pt 5d": 0.1, "B 2p": 0.063}}, "ground_state": {"method": "r²SCAN", "program": "our DFT code", "energy_above_hull_meV_per_atom": 90, "magnetic_order": "none"}, "notes_on_the_results": {"notes": ["Within 1.5 eV of the Fermi level the density of states, per eV and atom and averaged over about 0.1 eV, is highest (1.58) at the lower end of that range. Within 1.5 eV of the Fermi level it is lowest (0.052) at −0.15 eV.", "The remaining notes are on the crystal's structure and ground state.", "Spin–orbit coupling takes the ground state's density of states at the Fermi level from 0.09 to 0.07 per eV per atom."]}, "run_times": {"this_property": ["Our DFT code, r²SCAN single point with density of states, 2 runs (5 atoms, 9×9×9 k-mesh, 16×16×16 k-mesh for the density of states): 38 to 46 s each on 4 vCPUs (Intel Xeon).", "Of these, the runs added for the analysis of the shells (methods run: r²SCAN) used 2.5 vCPU-minutes.", "Of these, the runs added for the analysis of the Fermi level (methods run: r²SCAN) used 3.1 vCPU-minutes.", "A calculation may also rest on runs that weren't added for it."]}}